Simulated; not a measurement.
{"conductor": "Al3Sc (L12)", "boundary": "Σ5 (210)[001] symmetric tilt boundary", "disorientation_deg": 36.9, "guest": "Mo in place of Al", "series": ["The resistance that guests add to the Σ5 (210)[001] symmetric tilt boundary of Al3Sc (L12)", "The resistance that Mo adds to conductors' grain boundaries"], "method": "Landauer transmission at zero bias between two semi-infinite perfect crystals, from plane-wave PAW DFT in our DFT code, in r²SCAN, PBEsol and LAK (the meta-GGA of Lebeda, Aschebrock and Kümmel), all on one structure. The junction's potential comes from a slab of 106 atoms, with about 15 Å or more of each crystal, k-points that span 38 Å or more, a Gaussian smearing of 0.1 eV and no search for lower electronic states. Each crystal's potential comes from a bulk run of its own. The plane waves fade out smoothly around 450 eV in r²SCAN, 300 eV in PBEsol and 570 eV in LAK. The conductance per area, G, is averaged over the electrons' energies at 300 K, with the atoms at rest, and is summed over 908 inequivalent k-points in r²SCAN, which the program refined. With G₁ and G₂ the perfect crystals' ballistic conductances, the specific resistance is 1/G − (1/G₁ + 1/G₂)/2, a formula that takes the arriving electrons' directions to be randomised. 1 fΩ m² is 10⁻¹⁵ Ω m². Those sizes and methods are of the cell with 2.68 guests per nm². The clean boundary has the same cutoffs, in its own repeat.", "structure_found_by": "The clean boundary is flat, ordered and at 0 K. 1,721 trials on interatomic potentials, ranked by the learned potential PET-MAD, proposed its forms, at the crystal's own composition. r²SCAN relaxed the best in a periodic bicrystal, whose boundaries are about 13 Å apart, and this is the lowest that ended soundly, or the simplest that ties with it. It was then set between two perfect crystals at r²SCAN's lattice, which were held at the offset of that bicrystal's grains, and r²SCAN relaxed the 20 Å between them again, in a slab with about 7 Å or more of each. At 0.89 guests per nm², a learned potential proposed the guest's sites, r²SCAN relaxed 6 of them, and the lowest sound one was taken. Each denser cell starts from that site in a smaller repeat, with no new search, so it needn't be the lowest form at its coverage, and whether it would form wasn't calculated. Every cell was relaxed as a bicrystal with guests at one of its two boundaries, whose grains could part and slide, and then between perfect crystals as the clean one was. The guests are an ordered array, and not a random one. The dilute guest had no moment over 0.1 μB, so no cell has spin.", "tests": "On 15 ordered grain boundaries in 11 conductors, 25 Å of each crystal in the slab changed the resistance by at most 0.5%. Relaxing a region about 10 Å thicker around each of those boundaries changed its resistance by at most 2%. As a second code, SIESTA with TBtrans repeated 200 of our smaller ordered boundaries in PBEsol, on the same structures and by the same formula. Of those, 95 had a guest, and 183 were drawn at random. It gave no result on 2 more. Our DFT code's whole resistance differed from SIESTA's by a median 1.3%, and by at most 20%. In seven null tests, in which the guest was the host's own atom in a shaken supercell, the resistance came within 1.5% of the clean boundary's, and our margin for a real change is twice that. Without the refined run, what the guests add in the main method moved by a median 0.2% of the clean boundary's resistance, and by at most 3%, in 51 cells of 19 cases. A null test at copper's coherent twin was then 3.6% off, so without that run the margin is 7% at a boundary that reflects under a tenth.", "lab_check": "We found no usable measurement of what a known amount of an impurity adds to a boundary's resistance. On elemental metals' clean boundaries this method missed its lab check, as in earlier studies, since real polycrystals resisted up to several times as much.", "the_dilute_site": {"about": "In r²SCAN, PBEsol and RPBE, on r²SCAN's structures, scaled to each method's lattice, at a fixed length and at 0 K. A negative energy favours the boundary over the guest's lowest such site in the bulk. In 20 tests, twice the area moved such an energy by about 0.04 eV on average (3 to 6% of the mean size), and by 0.2 eV at most. The lab check above isn't of these energies.", "sort": "in place of Al", "distance_from_the_boundary's_plane_A": 2.03, "segregation_energy_eV": {"r²SCAN": -0.85, "PBEsol": -0.79, "RPBE": -0.75}}, "by_coverage": [{"guests_per_nm2": 0.89, "guests'_spacing_along_their_rows_and_between_those_A": [9.1, 12.3], "doubts": ["Some of these results are doubtful; see the notes after them."], "results": {"r²SCAN": {"specific_resistance_fOhm_m2": 2.11, "conductance_per_fOhm_m2": 0.2602, "perfect_crystal's_ballistic_conductance_per_fOhm_m2": 0.576, "percent_of_channels_reflected": 54.8, "program's_estimate_of_the_k_sum's_error_in_the_conductance_percent": 0.9}, "PBEsol": {"specific_resistance_fOhm_m2": 2.06, "conductance_per_fOhm_m2": 0.264, "perfect_crystal's_ballistic_conductance_per_fOhm_m2": 0.579, "percent_of_channels_reflected": 54.4, "program's_estimate_of_the_k_sum's_error_in_the_conductance_percent": 0.9}, "LAK": {"specific_resistance_fOhm_m2": 2.12, "conductance_per_fOhm_m2": 0.259, "perfect_crystal's_ballistic_conductance_per_fOhm_m2": 0.574, "percent_of_channels_reflected": 54.9, "program's_estimate_of_the_k_sum's_error_in_the_conductance_percent": 0.9}}, "clean_boundary's_specific_resistance_fOhm_m2": {"r²SCAN": 1.54, "PBEsol": 1.48, "LAK": 1.56}, "added_resistance_fOhm_m2": {"r²SCAN": 0.57, "PBEsol": 0.58, "LAK": 0.56}, "added_as_percent_of_the_clean": {"r²SCAN": 37, "PBEsol": 39, "LAK": 36}, "agreement": "All 3 methods with a value have it raise the resistance, by 36% to 39%.", "in_r²SCAN": {"guest's_neighbours_within_1.25_times_its_shortest_bonds_A": {"Al": [2.66, 2.66, 2.66, 2.66, 2.75, 2.75, 2.83, 2.83], "Sc": [2.93, 2.95, 3.21, 3.24]}, "widening_over_the_clean_boundary_A": -0.02, "grains'_slide_from_the_start_A": 0.04, "largest_change_in_a_distance_under_3.5_A_from_the_start_A": 0.03, "guest's_Bader_charge_e": "left out, as the program doubted its basins"}, "notes_on_the_results": {"doubts": ["In r²SCAN and PBEsol and LAK this cell or the clean one lacks the second, refined self-consistent run, so their difference is less sure."]}}, {"guests_per_nm2": 2.68, "guests'_spacing_along_their_rows_and_between_those_A": [4.1, 9.1], "doubts": ["Some of these results are doubtful; see the notes after them."], "results": {"r²SCAN": {"specific_resistance_fOhm_m2": 2.76, "conductance_per_fOhm_m2": 0.2222, "perfect_crystal's_ballistic_conductance_per_fOhm_m2": 0.576, "percent_of_channels_reflected": 61.4, "program's_estimate_of_the_k_sum's_error_in_the_conductance_percent": 0.7}, "PBEsol": {"specific_resistance_fOhm_m2": 2.7, "conductance_per_fOhm_m2": 0.226, "perfect_crystal's_ballistic_conductance_per_fOhm_m2": 0.578, "percent_of_channels_reflected": 60.9, "program's_estimate_of_the_k_sum's_error_in_the_conductance_percent": 0.7}, "LAK": {"specific_resistance_fOhm_m2": 2.8, "conductance_per_fOhm_m2": 0.2203, "perfect_crystal's_ballistic_conductance_per_fOhm_m2": 0.574, "percent_of_channels_reflected": 61.7, "program's_estimate_of_the_k_sum's_error_in_the_conductance_percent": 0.7}}, "clean_boundary's_specific_resistance_fOhm_m2": {"r²SCAN": 1.54, "PBEsol": 1.48, "LAK": 1.56}, "added_resistance_fOhm_m2": {"r²SCAN": 1.23, "PBEsol": 1.22, "LAK": 1.24}, "added_as_percent_of_the_clean": {"r²SCAN": 80, "PBEsol": 82, "LAK": 79}, "agreement": "All 3 methods with a value have it raise the resistance, by 79% to 82%.", "in_r²SCAN": {"guest's_neighbours_within_1.25_times_its_shortest_bonds_A": {"Al": [2.7, 2.7, 2.77, 2.77, 2.78, 2.78, 2.88, 2.88], "Sc": [2.92, 2.98, 3.13, 3.21]}, "widening_over_the_clean_boundary_A": -0.01, "grains'_slide_from_the_start_A": 0.15, "largest_change_in_a_distance_under_3.5_A_from_the_start_A": 0.17, "guest's_Bader_charge_e": "left out, as the program doubted its basins"}, "notes_on_the_results": {"doubts": ["In r²SCAN and PBEsol and LAK this cell or the clean one lacks the second, refined self-consistent run, so their difference is less sure."]}}], "the_boundary": {"about": "In r²SCAN, for the clean boundary in the periodic bicrystal. A bond joins unlike atoms within 3.61 Å. An atom is disturbed if its neighbours lie, as a root mean square, over a tenth of the shortest bond from their places in either grain.", "lattice_constants_A": [4.087, 4.087, 4.087], "energy_J_m2": 0.9, "excess_volume_A3_per_A2": 0.41, "repeat's_area_A2": 37.3, "the_boundary's_plane_is": "a glide plane", "disturbed_atoms_per_nm2": 26.8, "net_bonds_missing_per_nm2": 0.0, "shortest_distances_A": {"bicrystal": {"Al–Al": 2.56, "Al–Sc": 2.85, "Sc–Sc": 4.0}, "bulk": {"Al–Al": 2.89, "Al–Sc": 2.89, "Sc–Sc": 4.09}}}, "structure_at_2.68_guests_per_nm2": {"guest's_place_among_the_atoms_between_counted_from_0": 17, "repeat_in_the_plane_A": [[4.0866, 0.0, 0.0], [0.0, 9.1379, 0.0]], "lower_crystal": {"fills_the_heights_below_A": 3.41, "vectors_A": [[4.0866, 0.0, 0.0], [0.0, 9.1379, 0.0], [0.0, -3.6552, 1.8276]], "atoms_A": [["Sc", 0.0, 1.375, 4.78], ["Al", 2.043, -0.453, 5.694], ["Al", 2.043, 2.288, 6.608], ["Al", 0.0, 0.461, 7.522]]}, "atoms_between_A": [["Al", 0.0, 7.769, 3.871], ["Al", 2.043, 3.206, 3.877], ["Al", 2.043, 5.95, 4.789], ["Sc", 0.0, 1.376, 4.789], ["Al", 0.0, 4.125, 5.699], ["Al", 2.043, 8.677, 5.679], ["Al", 2.043, 2.291, 6.618], ["Sc", 0.0, 6.863, 6.636], ["Al", 0.0, 0.464, 7.532], ["Al", 2.043, 5.046, 7.565], ["Sc", 0.0, 3.212, 8.392], ["Al", 2.043, 7.829, 8.43], ["Al", 2.043, 1.441, 9.394], ["Al", -0.001, 5.901, 9.392], ["Sc", -0.001, 8.66, 10.318], ["Al", 2.043, 4.055, 10.373], ["Al", 2.043, 6.745, 10.937], ["Mo", 0.0, 2.37, 11.192], ["Al", 2.043, 0.768, 11.933], ["Sc", -0.001, 5.274, 12.372], ["Al", 2.043, 3.137, 12.917], ["Al", 2.043, 7.744, 13.348], ["Sc", 0.0, 0.871, 14.026], ["Al", 2.043, 5.26, 14.437], ["Al", 0.0, 7.011, 15.067], ["Al", 2.043, 2.388, 15.431], ["Al", 2.043, 8.846, 16.019], ["Sc", 0.0, 4.275, 16.169], ["Al", -0.001, 1.508, 17.001], ["Al", 2.043, 6.107, 17.044], ["Sc", -0.001, 7.918, 17.903], ["Al", 2.043, 3.363, 17.989], ["Al", 2.043, 0.609, 18.833], ["Al", -0.001, 5.191, 18.871], ["Al", 2.043, 7.029, 19.771], ["Sc", -0.001, 2.434, 19.778], ["Al", -0.001, 8.839, 20.672], ["Al", 2.043, 4.267, 20.709], ["Al", 2.043, 1.523, 21.602], ["Sc", -0.001, 6.101, 21.606], ["Al", -0.001, 3.353, 22.522], ["Al", 2.043, 7.929, 22.504]], "upper_crystal": {"fills_the_heights_above_A": 22.979, "vectors_A": [[-4.0866, 0.0, 0.0], [0.0, -9.1379, 0.0], [0.0, 3.6552, 1.8276]], "atoms_A": [["Sc", 4.086, 7.926, 17.953], ["Al", 2.043, 9.753, 18.867], ["Al", 2.043, 7.012, 19.781], ["Al", 4.086, 8.839, 20.694]]}}, "run_times": ["r²SCAN relaxation between two leads, in our DFT code (74 atoms): 8 s on one H200.", "r²SCAN relaxation of a bicrystal and its third vector, in our DFT code (168 atoms): 77 s on 32 vCPUs (AMD EPYC).", "r²SCAN relaxation of a bicrystal and its third vector, in our DFT code (168 atoms): 9 s on one H200.", "r²SCAN relaxation between two leads, in our DFT code, 2 runs (74 to 222 atoms): 95 to 255 s each on 32 vCPUs (AMD EPYC 9755, Intel Xeon).", "r²SCAN transmission in our DFT code, 2 runs (106 to 318 atoms): 100 to 380 s each on one H100.", "PBEsol transmission in our DFT code, 2 runs (106 to 318 atoms): 80 to 291 s each on one H100.", "LAK transmission in our DFT code, 2 runs (106 to 318 atoms): 102 to 452 s each on one H100.", "r²SCAN transmission in our DFT code (106 atoms): 1,818 s on 32 vCPUs (Intel Xeon).", "PBEsol transmission in our DFT code (106 atoms): 257 s on 32 vCPUs (AMD EPYC).", "LAK transmission in our DFT code (106 atoms): 768 s on 32 vCPUs (AMD EPYC).", "r²SCAN relaxation of a bicrystal and its third vector, in our DFT code, 2 runs (56 atoms): 24 to 56 s each on 16 vCPUs (AMD EPYC, Intel Xeon 6975P-C)."]}